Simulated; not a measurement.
{"formula": "La5PdIn4", "space_group": "P4/mmm", "property": "Bader charges", "method": {"name": "r²SCAN, with Bader's analysis of the density", "program": "our DFT code", "known_error": "In our tests on over 100 crystals, our DFT code's and VASP's mean charges of an element differed by 0.01 e in the median, and by about 0.3 e at most, in perchlorates, where our DFT code's match a calculation with all the electrons."}, "notes": ["Sites are numbered by element in the order of the structure's list, and are given only where an element's atoms differ by 0.05 e or more.", "A Bader charge is not an oxidation state: in a salt it's usually smaller, and in an alloy it also counts how the atoms share the space.", "Our own script averages the atoms' charges, and gives any maximum of the density on a bond between two like atoms of a non-metal or metalloid to those atoms.", "Electrons between the atoms, as in an electride, count as an atom's unless the density has a maximum there."], "structure": {"cell": {"a": 3.702, "c": 21.559}, "sites": [["La", "1a", 0, 0, 0], ["La", "2g", 0, 0, 0.2083], ["La", "2g", 0, 0, 0.4175], ["Pd", "1d", 0.5, 0.5, 0.5], ["In", "2h", 0.5, 0.5, 0.104], ["In", "2h", 0.5, 0.5, 0.3118]], "relaxed_in": "r²SCAN", "starting_structure": "a calculated one from the Alexandria database"}, "values": {"mean_charges_e": {"La": 1.21, "Pd": -1.47, "In": -1.14}, "charges_of_unlike_sites_e": {"La1": 1.16, "La2": 1.16, "La3": 1.29}, "mean_basin_volumes_Å3": {"La": 25.4, "Pd": 27.7, "In": 35.2}}, "ground_state": {"method": "r²SCAN", "program": "our DFT code", "energy_above_hull_meV_per_atom": 48, "magnetic_order": "none"}, "run_times": {"this_property": ["Our DFT code, r²SCAN single point with Bader charges (10 atoms, 507 k-points): 41 s on 4 vCPUs (AMD EPYC)."]}}